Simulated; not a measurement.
{"formula": "Li4IrTcO6", "space_group": "C2", "property": "band gap", "method": {"name": "HSE06, without phonons or spin–orbit coupling", "program": "dft", "known_error": "In our one test on a magnet of a 4d or 5d metal HSE06's gap was about 2 eV wider than the measured one, and in 44 magnetic insulators of 3d metals it missed by 0.7 eV on average."}, "notes": ["The least direct gap is taken within one spin.", "HSE06's band edges were sought on its k-mesh, at points where the ground state's bands lie at or near their edges, and where its own levels pointed to a narrower gap. So a place that symmetry doesn't fix is usually taken from those bands, and is only rough.", "Spin–orbit coupling, which is left out, may change this gap.", "Coordinates of k are in the reciprocal axes of the conventional cell.", "The remaining notes are on the crystal's structure and ground state.", "r²SCAN can choose the wrong magnetic order, or give one to a crystal that really has none."], "caution": "The crystal's structure or ground state is in some doubt; see the notes after the results.", "values": {"band_gap_eV": 1.92, "gap_type": "indirect, but nearly direct", "valence_top_at": "near k = (0.41, 0, −0.55)", "conduction_bottom_at": "zone-boundary point k = (0.5, 0.5, −0.5)", "least_direct_gap_eV": 1.93, "least_direct_gap_at": "zone-boundary point k = (0.5, 0.5, −0.5)", "band_gap_with_spin_orbit_eV": null}, "structure": {"cell": {"a": 5.195, "b": 8.422, "c": 5.207, "beta": 110.11}, "sites": [["Li", "2a", 0, 0, 0], ["Li", "2a", 0, 0.3278, 0], ["Li", "2a", 0, 0.656, 0], ["Li", "2b", 0, 0.4967, 0.5], ["Ir", "2b", 0, 0.149, 0.5], ["Tc", "2b", 0, 0.8432, 0.5], ["O", "4c", 0.241, 0.6685, 0.7242], ["O", "4c", 0.2468, 0.4915, 0.2367], ["O", "4c", 0.2496, 0.3216, 0.7228]], "relaxed_in": "r²SCAN", "starting_structure": "a calculated one from the Open Quantum Materials Database"}, "ground_state": {"method": "r²SCAN", "program": "dft", "energy_above_hull_meV_per_atom": 9, "band_gap_eV": 0.86, "band_gap_with_spin_orbit_eV": 0.79, "magnetic_order": "ferromagnetic", "kind_of_order_is_decided_in_this_method": false}, "notes_on_the_results": {"notes": ["Both edges belong to the majority spin.", "HSE06 with spin–orbit coupling isn't set up here for magnets. The change that the coupling makes in r²SCAN would leave a gap of 1.86 eV, but what it does to this partly filled shell there needn't hold in HSE06.", "The remaining notes are on the crystal's structure and ground state.", "The magnetic order is undecided, since the lowest states are too close to rank with confidence.", "The gap depends on the order: in r²SCAN and on the same k-points, another state, with opposed spins and no net moment, has a gap that is 0.14 eV wider."]}, "run_times": {"this_property": ["HSE06 single point with band energies (12 atoms, 64 k-points, bands at 2 k-points, spin-polarised): 53 s on 16 vCPUs (Intel Xeon)."]}}